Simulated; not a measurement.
{"step": "NH3* + F* → NH2* + HF*", "face": "C54-TiSi₂(131)", "about": "Part of a network of reactions for the thermal atomic layer deposition of TiSi2 on itself. The slab was cut from the crystal at rev-vdW-DF2's lattice (a = 4.805, b = 8.267, c = 8.541 Å), and is 7.5 Å thick, with its lowest 50% of atoms held and Si and Ti outermost. In rev-vdW-DF2 its surface energy is 10% above that of the lowest face that was tried, (111), at chemical potentials midway between those of the film's equilibria with its two neighbouring solids. In rev-vdW-DF2's tests of this slab with Cl, CO and an adatom, a finer k-mesh than the energies' moved an energy of adsorption by up to 0.01 eV (0.8%), a wider cell (where the site was the same) by 0.008 eV (0.5%), and more held layers by 0.01 eV (0.7%), where the percentages are of those energies' mean size. By rev-vdW-DF2's static energies this ending would take up more Si even at the film's Si-poor limit, so a lone fragment here binds to a face that would probably be partly covered. The film is taken to be this form of the crystal, though it may grow in another, or be amorphous.", "method": "Plane-wave PAW DFT in our DFT code. rev-vdW-DF2 made the structures and vibrations, from starts that learned potentials proposed, and r²SCAN+rVV10, optB88-vdW and RPBE are single points on those structures. optB88-vdW is close kin to rev-vdW-DF2, so their agreement shows little, and RPBE has no dispersion, so it binds large fragments too weakly. A star marks what is adsorbed. Each fragment is alone in its cell on a clean face, where a film that grows is crowded and rough. Energies are electronic, with no zero-point energy unless they say so. The slab is Ti24Si48, with its lowest 36 atoms held, in a cell of 1.11 nm² by 22.5 Å, with a dipole correction. Its k-mesh is 2×2 shifted for structures and 3×3 shifted for energies, which are extrapolated from a Gaussian smearing of 0.2 eV. Each energy had a search for lower electronic states. rev-vdW-DF2's also tested for a magnet, and the other methods have spin only where it found one. Wavenumbers are with the slab held still, so by the reduced mass the stretch of a bond to one of its atoms is too low, by up to about half where that atom is much the lighter. Reactants and products are each at their lowest found, and apart, from runs that aren't among those timed here. Atoms count as bonded within 1.22 times the sum of their covalent radii plus 0.1 Å, and hollows of different stacking aren't told apart.", "search": "The learned potential PET-MAD began 18 scans and 40 guesses with the bonds half made, and refined the lowest, which it also tried at 24 other places. Another learned potential climbed from 32 copies of the lowest tops. DFT tried 2 of the lowest paths, and a lower one may exist. Moves between sites and conformers are taken to be faster than the step. One calculator jumped between all these structures, which is the likely cause of any warning on its trajectory's energy.", "known_errors": ["Against 15 barriers of small molecules on Ru, Rh, Ir and NiAl, derived from measurements (three are those of functionals that match molecular beams, one of them RPBE), the mean absolute error was 0.41 eV (46% of the mean size) in rev-vdW-DF2, 0.50 (55%) in r²SCAN+rVV10, 0.35 (39%) in optB88-vdW and 0.16 (18%) in RPBE. On average rev-vdW-DF2 put the 7 from the gas 0.56 eV (77%) too low, the 5 splittings on the surface 0.29 eV (31%) too low and the 3 recombinations 0.28 eV (22%) too high. In rev-vdW-DF2, 29 differences between them of over 0.2 eV (0.87 on average) were 58% off, and 86% had the right sign. So rev-vdW-DF2 missed our pass mark (0.2 eV and 25%, with differences under 50% off and 85% right in sign). RPBE met it. Trends between faces are barely tested. No measured case had a halogen, a precursor or a large ligand, or was on Mo or a silicide.", "A random 162 steps were searched again on PET-MAD alone, about three times as hard and from another seed. In rev-vdW-DF2 its top was over 0.1 eV lower (about 14% of a typical barrier) in 24, and that much higher in 11. Only 10 of the lower ones were converged saddles that lead to the products, and those were at most 0.5 eV lower.", "As a test of the program alone, VASP made r²SCAN+rVV10 single points on the same structures for 1099 steps of smaller fragments without spin. Its barriers differed from our DFT code's by a mean 0.004 eV (0.6% of their mean size), and by at most 0.03."], "outcome": "The top is a saddle that was converged on DFT's forces, with a negative curvature along its mode. DFT relaxations from its two sides gave the structures before and after it. Those could stop at 0.05 eV/Å, so either may be a shelf and no true minimum.", "top_above_the_reactants_eV": {"rev-vdW-DF2": 1.87, "r²SCAN+rVV10": 1.93, "optB88-vdW": 1.9, "RPBE": 1.88, "range": "0.06 eV, 3% of their mean size (0.06 eV without RPBE)"}, "reaction_energy_eV": {"rev-vdW-DF2": 1.53, "r²SCAN+rVV10": 1.57, "optB88-vdW": 1.6, "RPBE": 1.66, "range": "0.13 eV, 8% of their mean size (0.07 eV without RPBE)", "signs": "agree"}, "rates": {"about": "By transition-state theory, at kT/h over the highest in free energy of the top and the two sides, with no tunnelling, diffusion or count of equivalent paths. Where two fragments meet, a constant is per site, and is to be multiplied by both coverages. The adsorbate's atoms vibrate harmonically on a rigid slab, with imaginary modes and those under 50 cm⁻¹ raised to that, which understates the entropy of what is loosely bound.", "°C": [200, 300, 400], "forward": {"rev-vdW-DF2_zero_point_change_to_the_top_eV": -0.14, "rev-vdW-DF2_prefactor_over_the_top_at_300_°C_per_s": "5.8e+12", "log10_rate_constant_per_s": {"rev-vdW-DF2": [-5.7, -2.4, -0.1], "r²SCAN+rVV10": [-6.4, -3.0, -0.6], "optB88-vdW": [-6.0, -2.7, -0.3], "RPBE": [-5.9, -2.5, -0.2], "range": [0.7, 0.6, 0.5], "range_without_RPBE": [0.7, 0.6, 0.5]}}, "backward": {"rev-vdW-DF2_zero_point_change_to_the_top_eV": -0.04, "rev-vdW-DF2_prefactor_over_the_top_at_300_°C_per_s": "1.3e+14", "log10_rate_constant_per_s": {"rev-vdW-DF2": [10.8, 11.5, 12.0], "r²SCAN+rVV10": [10.5, 11.3, 11.8], "optB88-vdW": [11.2, 11.8, 12.3], "RPBE": [12.1, 12.5, 12.9], "range": [1.6, 1.2, 1.1], "range_without_RPBE": [0.7, 0.5, 0.5]}}}, "in_rev-vdW-DF2": {"apart": {"NH3*": "N to 1 Ti", "F*": "F to 1 Ti", "HF*": "F to 1 Ti", "NH2*": "N to 1 Si and 1 Ti"}, "along_the_path": {"before": {"eV_against_the_top_on_the_structures_mesh": -1.96, "parting_N1–H2_Å": 1.03, "forming_H2–F5_Å": 3.62, "bonded": "N to 1 Ti; F to 1 Ti"}, "top": {"eV_against_the_top_on_the_structures_mesh": 0.0, "parting_N1–H2_Å": 4.78, "forming_H2–F5_Å": 0.96, "bonded": "N to 1 Ti; F to 1 Ti"}, "after": {"eV_against_the_top_on_the_structures_mesh": -0.11, "parting_N1–H2_Å": 5.98, "forming_H2–F5_Å": 1.03, "bonded": "N to 1 Ti; F to 1 Ti"}}, "at_the_top": {"bonds_to_the_slab_Å": {"N1–Ti(s)": [1.92], "F5–Ti(s)": [2.21]}, "own_bonds_Å": {"N1–H3": 1.02, "N1–H4": 1.02, "H2–F5": 0.96}, "bader_charge_e": -0.52, "bader_charges_e": {"N1": -1.2, "H2": 0.7, "H3": 0.36, "H4": 0.36, "F5": -0.74}, "work_function_eV": {"clean": 4.38, "with_it": 4.19}, "d_band_centre_of_the_bonded_atoms_when_clean_eV": 0.95, "largest_move_of_a_slab_atom_Å": 0.18, "wavenumbers_cm-1": "215i 90 97 112 129 185 223 402 477 502 548 1461 3398 3467 3491", "structure_Å": "N1 0.00 0.00 2.02; H2 -4.32 -2.06 2.04; H3 0.50 -0.66 2.62; H4 -0.45 0.70 2.61; F5 -3.78 -2.84 2.14; Ti(s) -0.02 -0.08 0.11; Ti(s) -3.66 -3.35 -0.01"}}, "run_times": ["a search for a fragment's poses with the learned potential PET-MAD (76 atoms): 159 s on 16 vCPUs (Intel Xeon).", "a search for a step's saddles with the learned potential PET-MAD (77 atoms): 1,640 s on 16 vCPUs (Intel Xeon).", "rev-vdW-DF2 search for a saddle and its ends in our DFT code, with the learned potential PET-MAD choosing the steps, 2 runs (77 atoms): 861 to 1,140 s each on 16 vCPUs (Intel Xeon).", "rev-vdW-DF2 relaxation of a slab in our DFT code (72 atoms): 31 s on 16 vCPUs (AMD EPYC).", "rev-vdW-DF2 single point on a slab in our DFT code, with a search for lower electronic states, 3 runs (72 to 77 atoms): 17 to 444 s each on 16 vCPUs (AMD EPYC, Intel Xeon).", "r²SCAN+rVV10 single point on a slab in our DFT code, with a search for lower electronic states, 2 runs (72 to 77 atoms): 92 to 97 s each on 16 vCPUs (AMD EPYC).", "optB88-vdW single point on a slab in our DFT code, with a search for lower electronic states, 2 runs (72 to 77 atoms): 41 to 62 s each on 16 vCPUs (AMD EPYC, Intel Xeon).", "RPBE single point on a slab in our DFT code, with a search for lower electronic states, 2 runs (72 to 77 atoms): 38 to 50 s each on 16 vCPUs (Intel Xeon).", "searches for saddles and their ends with a learned potential, and not DFT (77 atoms): 28 s on one shared H100.", "rev-vdW-DF2 force constants of an adsorbate by finite differences in our DFT code (77 atoms): 797 s on 16 vCPUs (Intel Xeon)."]}